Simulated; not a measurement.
{"formula": "GdVO4", "space_group": "I4_1/amd", "property": "surface energy and band edges", "of": {"face": "(1 0 0)", "termination": "O, with GdVO2 at 1.32 Å beneath it as cut"}, "method": {"name": "r²SCAN on a slab, with HSE06 for the band edges that are marked so", "program": "dft", "known_error": "Magnets with a gap are untested, and on ten faces of other crystals ionisation energies were on average 0.8 eV too low in r²SCAN and 0.4 eV off in HSE06, and up to 1.7 and 1.1 too low."}, "notes": ["The slab was started in the crystal's magnetic order, and no other was tried at the face.", "The band edges are the crystal's own, and leave out the face's states in the gap.", "The moments are sizes, for each element's outermost atoms, however deep those lie. Each is within a sphere whose radius is about 0.4 of its atom's shortest bond, so a change in that bond at the face changes the value by that alone.", "The cut breaks 8.7 Gd–O (2.34 Å) bonds per nm², for the two new faces together.", "The slab's atoms weren't shaken in DFT, so any distortion that orders the orbitals at the face may have been missed. In our tests with a U on six faces whose ions have a choice of orbitals, shaking lowered two surface energies, by 12 and 23%.", "The slab is bare and stoichiometric. A learned potential (PET-OMat, with Tb for Gd) chose its cut and starting positions, from which r²SCAN relaxed it, with its middle held. A reconstruction may have been missed.", "The remaining notes are on the crystal's structure and ground state.", "In a wide-gap oxide of Ti, V, Nb, Ta, Mo or W, the gap in r²SCAN is typically 0 to 15% below the measured edge of absorption, by our tests.", "r²SCAN can choose the wrong magnetic order, or give one to a crystal that really has none."], "structure": {"origin_choice": 2, "cell": {"a": 7.215, "c": 6.34}, "sites": [["Gd", "4a", 0, 0.75, 0.125], ["V", "4b", 0, 0.25, 0.375], ["O", "16h", 0, 0.0677, 0.2032]], "relaxed_in": "r²SCAN", "starting_structure": "a measured one from the Crystallography Open Database", "slab": {"atoms": 60, "thickness_A": 18.0, "surface_cell": {"a": 6.34, "b": 7.21, "gamma": 90.0}}}, "values": {"surface_energy_J_per_m2": 0.61, "ionisation_energy_eV": 7.91, "electron_affinity_eV": 4.54, "ionisation_energy_hse06_eV": 8.64, "electron_affinity_hse06_eV": 4.12, "gap_at_face_eV": 2.99, "filled_surface_states_above_valence_top_eV": 0.39, "tensile_surface_stress_averaged_over_directions_N_per_m": 1.2, "outer_atoms_move_out_from_slab_middle_A": {"O": -0.06}, "moment_within_spheres_of_topmost_atoms_μB": {"Gd": 6.86}, "their_moment_within_spheres_in_the_crystal_μB": {"Gd": 6.88}}, "ground_state": {"method": "r²SCAN", "program": "dft", "energy_above_hull_meV_per_atom": 0, "magnetic_order": "antiferromagnetic"}, "run_times": {"this_property": ["The learned potential PET-OMat, first guess at the structure, which DFT may not use (12 atoms): 8 s on 4 vCPUs (Intel Xeon).", "The learned potential PET-OMat, screening and relaxations of candidate slabs, 3 runs (at most 96 atoms): from 55 s (1 face) to 5.9 min (13 faces) on 16 vCPUs (Intel Xeon), summing to 8.1 min.", "r²SCAN relaxation in a fixed cell, 6 runs (9 k-points, spin-polarised, cell with vacuum): from 1.8 min (36 atoms, 5 steps) to 4.8 min (60 atoms, 4 steps) on 16 vCPUs, summing to 18 min.", "r²SCAN single point, 6 runs (spin-polarised, cell with vacuum): from 45 s (36 atoms, 16 k-points) to 3.1 min (60 atoms, 12 k-points) on 16 vCPUs, summing to 11 min.", "r²SCAN single point, 6 runs (spin-polarised): from 51 s (24 atoms, 4 k-points, cell with vacuum) to 1.9 min (36 atoms, 4 k-points, cell with vacuum) on 4 vCPUs, summing to 8.1 min.", "r²SCAN single point with band energies, 3 runs (spin-polarised, cell with vacuum): from 1.9 min (36 atoms, 16 k-points, bands at 20 k-points) to 4.8 min (60 atoms, 12 k-points, bands at 16 k-points) on 16 vCPUs (AMD EPYC), summing to 11 min.", "r²SCAN single point with band energies, 2 runs (12 atoms, bands at 1 k-point, spin-polarised): 18 s (3×3×3 k-mesh) and 26 s (45 k-points) on 4 vCPUs (Intel Xeon).", "HSE06 single point, 4 runs (spin-polarised): from 17 s (12 atoms, 3×3×3 k-mesh) to 24 min (36 atoms, 4 k-points, cell with vacuum) on 16 vCPUs (AMD EPYC), summing to 48 min.", "Together these used 26 vCPU-hours.", "These runs were for 3 cuts of its faces together."]}}